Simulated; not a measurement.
{"reaction": "Al(NMe2)(OiPr)2 → Al(OiPr)2 + NMe2", "what": "Loss of NMe2 from (dimethylamido)diisopropoxoaluminium as a radical, in the gas", "ligands": {"NMe2": "dimethylamido", "OiPr": "isopropoxo"}, "about": "Each species is calculated as one uncharged molecule in vacuum, in its lowest form found, whatever its form in a real solid, liquid or vapour. Molecules are chosen to fill series, and some have never been made.", "series": ["Loss of NMe2 from M(NMe2)(OiPr)2 as a radical, in the gas", "Loss of X from Al(OiPr)2X as a radical, in the gas", "Loss of NMe2 from Al(NMe2)Z2 as a radical, in the gas", "Loss of NMe2 from Al(NMe2)ₙ(OiPr)₃₋ₙ as a radical, in the gas"], "method": {"program": "The DFT code, in Gaussian basis sets, with all electrons and scalar relativity (X2C).", "structures": "Shapes, conformers and spins were searched with the learned potential OrbMol-v2. The lowest few of each spin were then relaxed in PBE0-D3(BJ), which also gave the harmonic vibrations. That used x2c-TZVPPall on C and H, and the energies' basis on other atoms.", "energies": "Single points on those structures, each with a search for lower electronic states, in x2c-TZVPPall (quadruple zeta from K on) with added diffuse functions, and with no counterpoise correction. Open shells are unrestricted, and so is a singlet where that lowers it. Each species has the spin that is lowest in ωB97M-V, which is the main method. ωB97M(2) is a double hybrid.", "CCSD(T)": "On restricted Hartree–Fock orbitals, in x2c-TZVPPall, plus MP2's change on going to x2c-QZVPPall with added diffuse functions. Hf to Hg instead have cc-pwCVTZ-PP and cc-pwCVQZ-PP, with core potentials. The valence is correlated, with any shells just under it, and the rest is frozen. It isn't extrapolated to a complete basis.", "thermal_terms": "An ideal gas at 1 bar, of rigid rotors with PBE0-D3(BJ)'s unscaled harmonic vibrations. The entropy of modes under about 100 cm⁻¹ is damped by Grimme's formula. Only one conformer counts, so entropies and free energies of floppy molecules are rough. All the methods share these terms, and the spin–orbit shift.", "charges_and_bond_orders": "Intrinsic charges and spin populations come from the DFT code's own form of intrinsic atomic orbitals, and bond orders are Wiberg–Mayer indices in similar orbitals.", "spin_orbit_coupling": "Only degenerate radicals' first-order lowering is counted, from their PBE0 orbitals, or for a free atom from the DFT code's built-in PBE atom."}, "check_against_measurements": "This reaction counts as unchecked, as the check had too few cases like it. On 36 measured main-group bond enthalpies (nearly all to H, halogens or alkyls, and none of them to Ga or In), ωB97M-V is off by a mean of 10 kJ/mol (3.1%), and passes the marks that were set beforehand.", "check_of_the_search": "Of 139 random reactions that were searched again, with 2.5 times the effort and other random starts, 0 of 263 species and 2 of 32 saddles came out over 4 kJ/mol lower. The largest fall in a barrier was 41 kJ/mol (13%). The reaction enthalpies moved by a mean of 0.1 kJ/mol (0.04%). That leaves out 1 whose repeat hadn't ended.", "products_less_reactants": {"enthalpy_at_298_K_kJ_per_mol": {"ωB97M-V": 396.7, "PBE0-D3(BJ)": 365.6, "r²SCAN-D4": 356.1, "ωB97M(2)": 388.8, "CCSD(T)": 391.9}, "agreement": "The 5 values agree on its sign. They span 41 kJ/mol, or 10% of ωB97M-V's.", "its_parts_kJ_per_mol": {"ωB97M-V electronic energy": 409.7, "spin–orbit shift": 0.0, "PBE0-D3(BJ) zero-point energy": -15.4, "heating to 298 K": 2.5}, "PBE0-D3(BJ)_entropy_at_298_K_J_per_mol_K": 195, "ωB97M-V_Gibbs_energy_at_1_bar_kJ_per_mol": {"298 K": 338, "500 K": 298, "700 K": 259}, "D3(BJ)_dispersion's_part_of_PBE0's_value_kJ_per_mol": 12.7}, "the_broken_bond_in_PBE0-D3(BJ)": {"ligand": "NMe2", "distances_Å": {"Al–N": 1.765}, "bond_order": 0.86, "relaxed_force_constant_N_per_m": 397, "ligand's_intrinsic_charge_e": -0.39, "ligand's_Bader_charge_e": -0.8, "electronic_energy_to_part_the_unrelaxed_fragments_kJ_per_mol": 380, "their_relaxation_afterwards_kJ_per_mol": {"the rest": -2, "the ligand": -1}}, "ceilings_on_the_rate": {"method": "A rough ceiling, as no path was searched: the equilibrium constant, times the rate at which the two products would rejoin if every collision of hard spheres 5 Å across did so, and at most kT/h. A barrier to rejoining, a change of spin or the need to line up makes the real rate lower, perhaps by powers of ten. It's the forward rate alone, in the high-pressure limit, so a small molecule at a reactor's pressure can be far slower, and a surface far faster. The rates aren't checked against measurements, and an error of 10 kJ/mol changes one 8-fold at 300 °C. The methods share their entropies, whose error can be tenfold too, and isn't in the spread.", "200 °C": {"log10_of_the_rate_per_s": {"ωB97M-V": -23.7, "PBE0-D3(BJ)": -20.3, "r²SCAN-D4": -19.2, "ωB97M(2)": -22.8, "CCSD(T)": -23.2}, "spread_across_methods_in_powers_of_ten": 4.5, "in_ωB97M-V": {"set_by": "the products' parting", "ΔH_kJ_per_mol": 395, "log10_of_the_prefactor_of_exp(−ΔH/RT)_per_s": 20.0}}, "300 °C": {"log10_of_the_rate_per_s": {"ωB97M-V": -16.1, "PBE0-D3(BJ)": -13.3, "r²SCAN-D4": -12.4, "ωB97M(2)": -15.4, "CCSD(T)": -15.7}, "spread_across_methods_in_powers_of_ten": 3.7, "in_ωB97M-V": {"set_by": "the products' parting", "ΔH_kJ_per_mol": 395, "log10_of_the_prefactor_of_exp(−ΔH/RT)_per_s": 19.9}}, "400 °C": {"log10_of_the_rate_per_s": {"ωB97M-V": -10.8, "PBE0-D3(BJ)": -8.3, "r²SCAN-D4": -7.6, "ωB97M(2)": -10.1, "CCSD(T)": -10.4}, "spread_across_methods_in_powers_of_ten": 3.2, "in_ωB97M-V": {"set_by": "the products' parting", "ΔH_kJ_per_mol": 393, "log10_of_the_prefactor_of_exp(−ΔH/RT)_per_s": 19.8}}}, "species": [{"species": "Al(NMe2)(OiPr)2", "name": "(dimethylamido)diisopropoxoaluminium", "formula": "C8H20AlNO2", "spin": "singlet", "starts_relaxed": {"by the learned potential": 48, "by DFT, until clearly higher": 2}, "in_PBE0-D3(BJ)": {"bonds_to_the_centre": [{"ligand": "NMe2", "count": 1, "distances_Å": {"Al–N": 1.765}, "bond_order": 0.86, "relaxed_force_constant_N_per_m": 397, "ligand's_intrinsic_charge_e": -0.39}, {"ligand": "OiPr", "count": 2, "distances_Å": {"Al–O": 1.686}, "bond_order": 0.8, "relaxed_force_constant_N_per_m": 402, "ligand's_intrinsic_charge_e": -0.47}], "angles_degrees": {"N–Al–O": [117, 124], "O–Al–O": [120]}, "centre's_charge_e": {"intrinsic": 1.35, "Bader": 2.49}, "dipole_moment_D": 1.03, "highest_filled_level_eV": -6.17, "orbital_gap_eV": 5.84, "zero_point_energy_kJ_per_mol": 734.5, "entropy_at_298_K_J_per_mol_K": 548, "strongest_harmonic_infrared_bands_[cm⁻¹,km/mol]": [[1047, 135], [1213, 433], [1228, 233], [2976, 268], [3008, 148]], "atoms_Å": "Al 0.000 0.000 0.000; C 0.828 0.602 -2.652; N 1.169 0.336 -1.279; C 2.593 0.365 -1.045; H 1.163 1.599 -2.971; H -0.251 0.552 -2.807; H 1.292 -0.127 -3.332; H 2.816 0.149 0.000; H 3.117 -0.378 -1.663; H 3.022 1.348 -1.288; C -0.750 0.533 3.260; C 0.035 -0.668 2.763; C -0.830 -1.913 2.686; O 0.625 -0.394 1.516; H -1.151 0.354 4.260; H -0.110 1.416 3.300; H -1.588 0.737 2.588; H 0.858 -0.858 3.463; H -0.245 -2.759 2.324; H -1.236 -2.170 3.666; H -1.666 -1.747 2.001; C -3.996 0.161 -0.673; C -2.608 0.564 -1.129; C -2.462 2.072 -1.220; O -1.669 0.031 -0.233; H -4.202 0.581 0.314; H -4.074 -0.925 -0.605; H -4.756 0.522 -1.369; H -2.438 0.136 -2.127; H -2.638 2.523 -0.241; H -3.178 2.495 -1.928; H -1.458 2.347 -1.550"}}, {"species": "Al(OiPr)2", "name": "diisopropoxoaluminium", "formula": "C6H14AlO2", "spin": "doublet", "⟨S²⟩_in_ωB97M-V": 0.751, "starts_relaxed": {"by the learned potential": 44, "by DFT, until clearly higher": 3}, "in_PBE0-D3(BJ)": {"bonds_to_the_centre": [{"ligand": "OiPr", "count": 2, "distances_Å": {"Al–O": 1.694}, "bond_order": 0.83, "relaxed_force_constant_N_per_m": 363, "ligand's_intrinsic_charge_e": -0.48}], "angles_degrees": {"O–Al–O": [120]}, "centre's_charge_e": {"intrinsic": 0.95, "Bader": 1.7}, "centre's_intrinsic_spin_population": 0.88, "dipole_moment_D": 1.04, "highest_filled_level_eV": -5.85, "orbital_gap_eV": 3.52, "zero_point_energy_kJ_per_mol": 516.3, "entropy_at_298_K_J_per_mol_K": 464, "strongest_harmonic_infrared_bands_[cm⁻¹,km/mol]": [[1068, 129], [1178, 182], [1197, 213], [1208, 119], [3130, 144]], "atoms_Å": "Al 0.000 0.000 0.000; C 3.250 -0.259 -2.118; C 2.353 -1.120 -1.251; C 3.146 -2.127 -0.441; O 1.627 -0.288 -0.376; H 3.823 -0.873 -2.816; H 2.658 0.456 -2.693; H 3.948 0.301 -1.492; H 1.659 -1.667 -1.904; H 3.839 -1.608 0.225; H 2.480 -2.739 0.169; H 3.720 -2.787 -1.094; C 1.255 1.266 2.927; C 0.332 2.033 1.999; C 1.089 3.043 1.158; O -0.394 1.145 1.175; H 1.767 1.943 3.615; H 0.689 0.542 3.515; H 2.011 0.730 2.347; H -0.410 2.567 2.605; H 1.844 2.536 0.551; H 1.593 3.777 1.790; H 0.406 3.573 0.493"}}, {"species": "NMe2", "name": "dimethylaminyl radical", "formula": "C2H6N", "smiles": "C[N]C", "spin": "doublet", "⟨S²⟩_in_ωB97M-V": 0.754}], "run_times": ["search over shapes, conformers and spins, with the learned potential OrbMol-v2, 3 runs (9 to 32 atoms): 11 to 280 s each on 4 vCPUs (AMD EPYC).", "PBE0-D3(BJ) relaxations and vibrations, in the DFT code (32 atoms): 229 s on 16 vCPUs (AMD EPYC).", "single points in four functionals, with PBE0's charges and bond orders, in the DFT code (32 atoms): 118 s on 16 vCPUs (AMD EPYC).", "PBE0-D3(BJ) relaxations and vibrations, in the DFT code (23 atoms): 282 s on 8 vCPUs (AMD EPYC).", "single points in four functionals, with PBE0's charges and bond orders, in the DFT code (23 atoms): 96 s on 8 vCPUs (AMD EPYC).", "PBE0-D3(BJ) relaxations and vibrations, in the DFT code (9 atoms): 16 s on 4 vCPUs (AMD EPYC).", "single points in four functionals, with PBE0's charges and bond orders, in the DFT code (9 atoms): 31 s on 4 vCPUs (AMD EPYC).", "CCSD(T) in a triple-zeta basis, and MP2 in a quadruple-zeta one, in the DFT code (32 atoms): 39 s on one H100.", "CCSD(T) in a triple-zeta basis, and MP2 in a quadruple-zeta one, in the DFT code (23 atoms): 48 s on one H200.", "CCSD(T) in a triple-zeta basis, and MP2 in a quadruple-zeta one, in the DFT code (9 atoms): 28 s on 8 vCPUs (AMD EPYC).", "PBE0-D3(BJ) single points of the two unrelaxed fragments, in the DFT code (23 atoms): 9 s on 8 vCPUs (AMD EPYC)."]}